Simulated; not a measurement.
{"material": "amorphous SiO₂/largely crystalline HfO₂ with an oxide layer of 50% Nb and 50% Tb", "family": "dipole layers between amorphous silica and largely crystalline hafnia", "design": {"dopant": "Nb", "codopant": "Tb", "share": 50}, "added_cations_1e14_per_cm2": {"Nb": 3.63, "Tb": 3.63}, "method": "Learned potentials made this structure. NEP89 quenched the two films, and PET-MAD relaxed them, and then, with every mass set to 25 u, melted the middle of the stack at 5000 K, held it at 3200 K for 4.5 ps, cooled it to 1400 K in 9 ps and then to 100 K, and relaxed it. r²SCAN in our DFT code at 500 eV (PAW, Γ point, dipole correction) then relaxed it for up to 12 steps, towards 0.12 eV/Å. Atoms tagged 0 stayed where the potentials put them, and those tagged 2 moved as one body. The undoped stacks' and crystalline oxides' values were calculated beforehand in our DFT code, with the same PAW files. A threshold shift is the vacuum step of a blank, which is the same stack with a layer of HfO₂, less this stack's. The learned potential is poor for open 4f shells, so it melted Y in place of Tb, and only the DFT relaxation tells the two apart. There Tb is trivalent, with its 4f electrons held in the core, so their levels are left out of the gap.", "check_against_measurements": "This method missed its check: for six elements, differences between mean shifts were 0.32 V off, where 0.25 was allowed and predicting no change gives 0.44. That supports a large change's direction, and not its size. The other quantities are unchecked. No measured shift was compared for Nb. No measured shift was compared for Tb.", "limits": "There is no silicon channel, gate metal or fixed charge, and the layer was put at the interface by hand. The potentials have no explicit long-range electrostatics. PET-MAD's energies favour large dipoles more than r²SCAN's do, so it probably exaggerates differences between layers. The slab's free faces can set its gap. The melt's height is fixed by an assumed volume for each oxide, which the added thickness mostly repeats.", "note": "This is one small glass. Its step scatters from glass to glass by 0.6 to 1.2 V, depending on the layer, so only the mean of many is a prediction. A state's shares are as our DFT code divides it among the atoms, and another division would give other shares.", "caution": "Some of these results are doubtful; see the notes after them.", "zero_of_the_shifts": "The blank only adds HfO₂ to HfO₂, which should shift nothing, yet its vacuum step lies 0.26 ± 0.05 V from that of the stack with no layer, for an unknown cause. So the zero of these shifts is unsure by about that much, and those from the blank were mostly more negative than the measured ones. This layer's mean shift is negative from the blank and positive from the stack with no layer, so the calculation doesn't show which way it moves a threshold.", "threshold_shift_of_all_cells_V": {"mean": -0.138, "standard_error": 0.072, "cells": 128, "mean_from_the_stack_with_no_layer": 0.127}, "r2SCAN": {"vacuum_step_hafnia_less_silica_eV": -1.706, "slab_gap_eV": 3.904, "highest_filled_state_shares": {"O": 0.94, "Si": 0.0, "Hf": 0.04, "Nb": 0.01, "Tb": 0.01}, "lowest_empty_state_shares": {"O": 0.31, "Si": 0.01, "Hf": 0.05, "Nb": 0.61, "Tb": 0.02}, "threshold_shift_V": 0.181, "largest_force_left_eV_per_angstrom": 0.281, "dopants": {"Nb": {"effective_coordination_number": 4.32, "oxygen_bond_angstrom": 1.911, "share_of_its_oxygens_on_Si": 0.21, "share_of_its_oxygens_on_Hf": 0.47}, "Tb": {"effective_coordination_number": 5.65, "oxygen_bond_angstrom": 2.288, "share_of_its_oxygens_on_Si": 0.05, "share_of_its_oxygens_on_Hf": 0.68}}, "Si_O_Si_bridges": 45, "oxygens_on_one_Si": 6, "O_O_bonds": 0}, "structure_from_the_learned_potentials": {"cell_angstrom": [10.5, 10.5, 30.0], "elements": "O Si Si O O O Si O O O O Si O Si Si O Si Si O O O Si Si O O O O O O O O O Si O O O Si Si O O O Si O O O O Si O Si O Si O O O O Si O O Si Si O O Si Si O O Si O Si O O O Hf O O Hf O O Hf O O O Hf Hf Hf O O Hf O O Hf O O Hf O O O Hf O O O O O O Hf Hf O O O O O O O O O O O Hf Hf O O O O O O Hf Hf O O Hf O O Hf Hf Hf O O O O Hf O Hf Hf Hf Nb Tb Nb O O O O O Nb O O O O O Tb O Tb O O O Nb O O Tb", "tags": "110111100111101011111011101101111001010000000011000001100111110010010000122122112221122122111222111111122111211212221221112122122211222221111221111111111111111111111111", "positions_angstrom": [[1.572, 2.606, 9.806], [1.625, 7.931, 9.544], [0.545, 3.571, 9.042], [0.507, 0.376, 15.745], [10.462, 4.626, 10.137], [8.317, 3.137, 12.205], [4.681, 2.103, 11.826], [4.433, 6.752, 5.455], [5.133, 9.379, 5.951], [5.005, 0.775, 12.72], [4.855, 5.494, 9.685], [9.982, 6.069, 10.667], [9.416, 0.856, 12.931], [8.955, 9.348, 7.091], [4.725, 9.704, 12.281], [5.259, 4.156, 5.511], [9.511, 9.765, 12.608], [8.128, 8.62, 15.236], [0.52, 9.151, 12.736], [4.998, 1.719, 10.272], [7.137, 5.353, 12.642], [8.358, 6.497, 8.345], [1.827, 9.676, 11.952], [5.651, 3.27, 12.333], [3.176, 2.693, 11.956], [4.256, 7.725, 7.892], [8.591, 6.431, 9.939], [0.316, 7.348, 10.222], [6.817, 6.023, 8.268], [5.558, 6.149, 15.094], [6.571, 8.978, 15.48], [5.44, 8.537, 13.083], [5.675, 0.348, 9.696], [9.848, 2.943, 8.067], [9.446, 10.3, 8.305], [3.172, 9.489, 12.79], [4.066, 5.213, 5.889], [1.728, 2.275, 11.389], [5.896, 3.523, 7.921], [5.955, 1.586, 5.996], [10.474, 4.151, 5.778], [6.244, 3.152, 6.375], [1.408, 8.662, 8.128], [2.59, 8.597, 5.888], [10.284, 9.016, 6.166], [8.441, 7.936, 7.665], [6.989, 3.964, 11.803], [9.506, 1.571, 10.405], [6.064, 0.06, 6.609], [7.864, 3.404, 6.188], [1.165, 8.214, 6.595], [2.559, 4.74, 5.441], [1.379, 4.453, 7.944], [7.28, 0.402, 9.812], [1.572, 0.704, 11.585], [1.242, 4.994, 6.393], [0.971, 6.608, 6.424], [2.545, 6.613, 9.497], [9.536, 2.13, 11.952], [8.872, 0.181, 9.819], [5.062, 9.674, 10.667], [6.993, 4.117, 10.204], [9.262, 3.897, 6.853], [3.867, 6.323, 8.682], [2.196, 9.019, 10.536], [5.434, 0.229, 8.109], [4.122, 8.143, 6.294], [9.134, 9.581, 11.013], [6.134, 4.733, 8.982], [9.126, 5.378, 7.495], [7.634, 10.082, 6.452], [3.843, 5.244, 7.488], [3.56, 3.044, 18.247], [5.567, 7.682, 22.742], [5.565, 10.405, 22.549], [0.334, 2.445, 19.147], [9.066, 7.681, 22.741], [7.318, 5.195, 24.504], [9.362, 10.176, 20.438], [7.218, 3.64, 20.801], [9.069, 10.405, 22.549], [0.316, 2.754, 24.554], [9.066, 3.902, 24.13], [9.015, 4.844, 20.505], [7.243, 2.229, 19.308], [3.815, 5.196, 24.504], [9.064, 2.431, 22.741], [3.975, 7.654, 19.325], [3.815, 8.004, 24.556], [7.316, 2.754, 24.559], [7.285, 7.227, 19.107], [0.284, 3.79, 20.697], [8.491, 7.007, 15.066], [9.068, 9.151, 24.132], [0.317, 8.004, 24.555], [0.317, 10.446, 24.506], [9.229, 4.388, 14.652], [1.958, 5.082, 20.376], [6.098, 0.629, 18.618], [5.855, 8.558, 19.539], [7.357, 6.235, 20.909], [8.967, 9.27, 16.457], [0.219, 6.32, 20.82], [0.315, 5.196, 24.504], [2.067, 3.901, 24.13], [4.723, 8.004, 14.891], [3.82, 6.266, 20.934], [3.772, 9.002, 20.936], [7.316, 10.444, 24.506], [1.473, 8.316, 17.005], [2.202, 6.587, 18.939], [9.068, 5.155, 22.546], [1.689, 3.883, 18.639], [2.067, 10.404, 22.549], [5.567, 5.156, 22.548], [5.567, 2.431, 22.743], [7.354, 0.82, 20.847], [5.567, 3.902, 24.131], [7.316, 6.567, 23.03], [9.872, 6.081, 12.284], [2.857, 7.03, 14.888], [10.256, 2.521, 17.083], [2.067, 2.43, 22.741], [6.957, 6.961, 17.213], [3.816, 2.755, 24.556], [3.816, 1.315, 23.032], [5.396, 4.671, 20.513], [7.317, 8.003, 24.558], [2.065, 5.155, 22.547], [2.066, 9.151, 24.131], [4.147, 7.324, 17.174], [3.9, 1.103, 20.844], [0.315, 6.566, 23.029], [5.567, 9.152, 24.132], [0.315, 1.316, 23.031], [2.066, 7.682, 22.739], [3.816, 10.445, 24.507], [1.956, 1.263, 18.733], [3.587, 3.806, 20.314], [2.283, 10.356, 20.324], [0.607, 9.191, 20.081], [7.315, 1.316, 23.032], [3.816, 6.567, 23.03], [5.39, 10.3, 20.425], [9.472, 0.749, 16.652], [0.121, 7.486, 18.741], [5.692, 5.545, 16.833], [0.454, 2.9, 12.187], [8.688, 8.599, 19.467], [8.565, 9.07, 13.698], [5.484, 5.971, 18.993], [8.901, 3.386, 18.972], [8.654, 5.744, 13.692], [3.957, 1.651, 16.891], [7.012, 4.268, 16.784], [8.975, 5.946, 18.76], [7.844, 1.287, 15.981], [5.544, 3.213, 18.931], [2.427, 10.444, 16.808], [0.338, 1.116, 20.858], [9.264, 4.512, 16.913], [3.882, 4.659, 17.088], [4.102, 9.736, 15.649], [9.229, 0.795, 18.712], [2.289, 6.699, 16.611], [0.602, 5.824, 16.835], [3.228, 9.511, 18.679], [5.772, 0.451, 16.432]]}, "structure_after_r2SCAN": {"cell_angstrom": [10.5, 10.5, 30.0], "elements": "O Si Si O O O Si O O O O Si O Si Si O Si Si O O O Si Si O O O O O O O O O Si O O O Si Si O O O Si O O O O Si O Si O Si O O O O Si O O Si Si O O Si Si O O Si O Si O O O Hf O O Hf O O Hf O O O Hf Hf Hf O O Hf O O Hf O O Hf O O O Hf O O O O O O Hf Hf O O O O O O O O O O O Hf Hf O O O O O O Hf Hf O O Hf O O Hf Hf Hf O O O O Hf O Hf Hf Hf Nb Tb Nb O O O O O Nb O O O O O Tb O Tb O O O Nb O O Tb", "tags": "110111100111101011111011101101111001010000000011000001100111110010010000122122112221122122111222111111122111211212221221112122122211222221111221111111111111111111111111", "positions_angstrom": [[1.646, 2.647, 9.776], [1.643, 7.936, 9.549], [0.545, 3.571, 9.042], [1.267, 0.435, 15.549], [10.471, 4.634, 10.138], [8.494, 3.2, 12.128], [4.813, 2.158, 11.808], [4.433, 6.752, 5.455], [5.133, 9.379, 5.951], [5.06, 0.817, 12.704], [4.859, 5.495, 9.685], [9.997, 6.081, 10.699], [9.648, 0.93, 12.889], [8.955, 9.348, 7.091], [4.972, 9.723, 12.277], [5.259, 4.156, 5.511], [9.77, 9.848, 12.542], [8.884, 8.642, 15.271], [0.777, 9.257, 12.642], [5.08, 1.748, 10.255], [7.215, 5.436, 12.47], [8.358, 6.497, 8.345], [2.117, 9.71, 11.881], [5.868, 3.229, 12.359], [3.359, 2.881, 11.888], [4.256, 7.725, 7.892], [8.635, 6.466, 9.925], [0.373, 7.366, 10.314], [6.817, 6.023, 8.268], [6.718, 6.102, 14.97], [7.325, 8.912, 15.656], [5.904, 8.711, 13.088], [5.773, 0.395, 9.676], [9.848, 2.943, 8.067], [9.446, 10.3, 8.305], [3.444, 9.32, 12.693], [4.066, 5.213, 5.889], [1.937, 2.345, 11.346], [5.896, 3.523, 7.921], [5.955, 1.586, 5.996], [10.474, 4.151, 5.778], [6.244, 3.152, 6.375], [1.408, 8.662, 8.128], [2.59, 8.597, 5.888], [10.284, 9.016, 6.166], [8.441, 7.936, 7.665], [7.136, 4.0, 11.748], [9.673, 1.601, 10.372], [6.064, 0.06, 6.609], [7.864, 3.404, 6.188], [1.165, 8.214, 6.595], [2.559, 4.74, 5.441], [1.379, 4.453, 7.944], [7.376, 0.529, 9.777], [2.002, 0.772, 11.584], [1.242, 4.994, 6.393], [0.971, 6.608, 6.424], [2.536, 6.6, 9.48], [9.718, 2.202, 11.903], [8.954, 0.24, 9.809], [5.27, 9.694, 10.663], [7.044, 4.086, 10.145], [9.262, 3.897, 6.853], [3.867, 6.323, 8.682], [2.316, 9.063, 10.433], [5.434, 0.229, 8.109], [4.122, 8.143, 6.294], [9.236, 9.647, 11.002], [6.134, 4.733, 8.982], [9.126, 5.378, 7.495], [7.634, 10.082, 6.452], [3.843, 5.244, 7.488], [4.33, 3.028, 18.152], [6.434, 7.777, 22.578], [6.433, 10.5, 22.385], [1.156, 2.537, 18.986], [9.934, 7.776, 22.577], [8.186, 5.291, 24.339], [10.189, 10.313, 20.271], [8.052, 3.778, 20.584], [9.936, 10.5, 22.385], [1.183, 2.85, 24.389], [9.934, 3.998, 23.966], [9.874, 4.945, 20.346], [8.046, 2.395, 19.073], [4.683, 5.291, 24.34], [9.932, 2.526, 22.577], [4.829, 7.726, 19.144], [4.683, 8.099, 24.392], [8.183, 2.849, 24.395], [8.151, 7.31, 18.985], [1.126, 3.883, 20.551], [9.319, 7.084, 14.996], [9.935, 9.247, 23.968], [1.184, 8.099, 24.391], [1.185, 10.542, 24.342], [9.213, 4.383, 14.627], [2.78, 5.165, 20.222], [6.944, 0.728, 18.44], [6.695, 8.654, 19.278], [8.253, 6.37, 20.759], [9.792, 9.338, 16.414], [1.103, 6.435, 20.669], [1.183, 5.292, 24.34], [2.934, 3.997, 23.966], [5.556, 7.994, 14.916], [4.669, 6.36, 20.764], [4.662, 9.098, 20.734], [8.184, 10.54, 24.342], [2.352, 8.246, 16.774], [3.072, 6.619, 18.733], [9.936, 5.251, 22.382], [2.511, 3.96, 18.483], [2.935, 10.5, 22.385], [6.434, 5.251, 22.384], [6.434, 2.526, 22.579], [8.215, 0.965, 20.655], [6.434, 3.998, 23.966], [8.183, 6.662, 22.866], [9.832, 6.046, 12.307], [3.828, 6.845, 14.795], [11.05, 2.62, 16.896], [2.934, 2.525, 22.577], [7.954, 6.748, 17.12], [4.684, 2.85, 24.392], [4.684, 1.411, 22.868], [6.168, 4.718, 20.39], [8.184, 8.099, 24.394], [2.933, 5.251, 22.383], [2.934, 9.247, 23.967], [5.112, 7.315, 17.008], [4.775, 1.172, 20.65], [1.183, 6.661, 22.865], [6.435, 9.247, 23.968], [1.182, 1.411, 22.867], [2.933, 7.777, 22.575], [4.684, 10.541, 24.343], [2.808, 1.355, 18.578], [4.345, 3.868, 20.242], [3.14, 10.432, 20.16], [1.442, 9.312, 19.935], [8.183, 1.411, 22.868], [4.683, 6.662, 22.866], [6.283, 10.397, 20.25], [10.265, 0.86, 16.474], [1.002, 7.627, 18.592], [6.55, 5.484, 16.792], [0.654, 2.917, 12.162], [9.517, 8.7, 19.371], [8.93, 9.158, 13.71], [6.344, 6.01, 18.87], [9.77, 3.494, 18.823], [8.607, 5.793, 13.761], [4.736, 1.702, 16.738], [7.7, 4.057, 17.01], [9.898, 6.059, 18.627], [8.635, 1.327, 15.784], [6.233, 3.197, 18.934], [3.192, 10.474, 16.612], [1.191, 1.224, 20.697], [10.027, 4.631, 16.745], [4.701, 4.698, 16.993], [4.875, 9.746, 15.504], [10.088, 0.888, 18.536], [3.141, 6.581, 16.481], [1.482, 5.732, 16.575], [3.944, 9.507, 18.493], [6.56, 0.529, 16.263]]}, "notes_on_the_results": {"known_limit": "Where our DFT code holds a lanthanide's 4f shell in the core, it uses pslibrary's PAW files with an added f projector. That projector was set by agreement with VASP, so a repeat in VASP isn't wholly independent. "}, "run_times": ["melt and quench of 2 cells with the learned potential PET-MAD, 64 runs (168 atoms): 2,110 to 5,756 s each on 4 vCPUs (AMD EPYC, Intel Xeon).", "r²SCAN relaxation in our DFT code, 128 runs (168 atoms): 141 to 1,227 s each on 16 vCPUs (AMD EPYC, Intel Xeon).", "HSE06 single point in our DFT code, 4 runs (168 atoms): 643 to 1,823 s each on 16 vCPUs (AMD EPYC, Intel Xeon)."]}